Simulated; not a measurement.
{"material": "amorphous Sn₀.₉Ta₀.₁O₂.₀₅ on GaN", "family": "amorphous insulators on GaN and silicon carbide", "design": {"channel": "GaN", "host": "Sn", "guest": "Ta", "share": 0.1, "nitrogen": 0}, "what": "one periodic stack of amorphous Sn₀.₉Ta₀.₁O₂.₀₅ and GaN(0001), with two interfaces", "formula": "Ga120Sn34Ta4H18N120O87", "method": "Quenched from the melt with the learned potential PET-MAD, and partly relaxed in r²SCAN with the channel's inner planes held. The barriers use this stack's line-up, HSE06 edges for the channel, and dielectric-dependent PBE0 edges for the vibrating glass. The channel is two mirrored halves, whose backs are capped with hydrogen and face each other across a gap.", "check_against_measurements": {"summary": "Barriers for holes were compared with 18 photoemission values from three groups, mostly of simple oxides on GaN. A change of insulator within one group's values was 0.63 eV off, against 1.03 eV for predicting no change, but among the metal oxides alone it was hardly better than predicting no change. Barriers for electrons failed the same check (1.6 eV off, no better than no change), and oxynitrides, the interface's own dipole and the other properties are unchecked.", "properties": {"barrier for holes": {"bar": "missed, with an error in a change of 0.63 eV, where 0.5 was allowed and predicting no change gives 1.03", "least_change_taken_as_resolved": "0.65 eV"}}, "failed": {"barrier for electrons": "an error in a change of 1.63 eV, against a bar of 0.50 and 1.60 for predicting no change"}}, "known_limit": "Against 12 measured cases on GaN and SiC, ten of this method's conduction edges were within about 0.8 eV, as often high as low. MgO's was about 3 eV too low, and that of an oxide of Al and Ti 1.5 eV too high. So a change in the barrier for electrons between insulators was no better than predicting none.", "caveats": ["By our own rule, a cell is partly crystallised if its cations' strongest Bragg peak is over half a perfect crystal's. Glassy ones have 0.15 to 0.4 of it, and some lie between.", "The hybrid's gaps of these glasses can miss those of real films by about 2 eV either way. Silica's is 9.9 eV against a measured 8.9 (Afanas'ev and Stesmans, 2000), and MgO's barriers on GaN are 2.3 eV for holes and 0.1 for electrons, against a measured 1.2 and 2.8 (Supardan and colleagues, 2019)."], "quench_ps": 13.8, "partly_crystallised": false, "strongest_bragg_peak_of_the_cations": 0.223, "barriers_ev": {"electrons": -0.741, "holes": 0.997}, "r2scan_gap_at_one_k_point_ev": 1.939, "largest_force_left_ev_angstrom": 0.109, "structure_from_learned_potential": {"lattice_angstrom": [[9.567, 5.524, 0.0], [-9.567, 5.524, 0.0], [0.0, 0.0, 47.651]], "sites_fractional": [["Ga", 0.9985, 0.4967, 0.5884], ["Ga", 0.1753, 0.836, 0.5926], ["Ga", 0.001, 0.9971, 0.5908], ["Ga", 0.1686, 0.3345, 0.5897], ["Ga", 0.3348, 0.6668, 0.5914], ["Ga", 0.3289, 0.1637, 0.5863], ["Ga", 0.5011, 0.5003, 0.5904], ["Ga", 0.6692, 0.8304, 0.5895], ["Ga", 0.5073, 0.9977, 0.5888], ["Ga", 0.6664, 0.3321, 0.5857], ["Ga", 0.8373, 0.6652, 0.5892], ["Ga", 0.8388, 0.1627, 0.5852], ["N", 0.1665, 0.6667, 0.5772], ["N", 0.3388, 0.9989, 0.5759], ["N", 0.1617, 0.1646, 0.5751], ["N", 0.3364, 0.5019, 0.5762], ["N", 0.5026, 0.8296, 0.5753], ["N", 0.4973, 0.3324, 0.5748], ["N", 0.6694, 0.6637, 0.5761], ["N", 0.8354, 0.9923, 0.5742], ["N", 0.6703, 0.1656, 0.5748], ["N", 0.8346, 0.4998, 0.5746], ["N", 0.0069, 0.8319, 0.5767], ["N", 0.0027, 0.3346, 0.5743], ["Ga", 0.1672, 0.6675, 0.5356], ["Ga", 0.3336, 0.9988, 0.5347], ["Ga", 0.1646, 0.1662, 0.5345], ["Ga", 0.334, 0.5007, 0.5353], ["Ga", 0.5003, 0.8321, 0.5348], ["Ga", 0.4991, 0.334, 0.5341], ["Ga", 0.6668, 0.6662, 0.535], ["Ga", 0.8337, 0.9976, 0.5341], ["Ga", 0.6666, 0.1658, 0.5339], ["Ga", 0.8343, 0.501, 0.534], ["Ga", 0.0017, 0.8334, 0.5354], ["Ga", 0.0012, 0.3342, 0.534], ["N", 0.0, 0.5, 0.5209], ["N", 0.1667, 0.8333, 0.5209], ["N", 0.0, 0.0, 0.5209], ["N", 0.1667, 0.3333, 0.5209], ["N", 0.3333, 0.6667, 0.5209], ["N", 0.3333, 0.1667, 0.5209], ["N", 0.5, 0.5, 0.5209], ["N", 0.6667, 0.8333, 0.5209], ["N", 0.5, 0.0, 0.5209], ["N", 0.6667, 0.3333, 0.5209], ["N", 0.8333, 0.6667, 0.5209], ["N", 0.8333, 0.1667, 0.5209], ["Ga", 0.0, 0.5, 0.4798], ["Ga", 0.1667, 0.8333, 0.4798], ["Ga", 0.0, 0.0, 0.4798], ["Ga", 0.1667, 0.3333, 0.4798], ["Ga", 0.3333, 0.6667, 0.4798], ["Ga", 0.3333, 0.1667, 0.4798], ["Ga", 0.5, 0.5, 0.4798], ["Ga", 0.6667, 0.8333, 0.4798], ["Ga", 0.5, 0.0, 0.4798], ["Ga", 0.6667, 0.3333, 0.4798], ["Ga", 0.8333, 0.6667, 0.4798], ["Ga", 0.8333, 0.1667, 0.4798], ["N", 0.1667, 0.6667, 0.4664], ["N", 0.3333, 1.0, 0.4664], ["N", 0.1667, 0.1667, 0.4664], ["N", 0.3333, 0.5, 0.4664], ["N", 0.5, 0.8333, 0.4664], ["N", 0.5, 0.3333, 0.4664], ["N", 0.6667, 0.6667, 0.4664], ["N", 0.8333, 1.0, 0.4664], ["N", 0.6667, 0.1667, 0.4664], ["N", 0.8333, 0.5, 0.4664], ["N", 0.0, 0.8333, 0.4664], ["N", 1.0, 0.3333, 0.4664], ["Ga", 0.1667, 0.6667, 0.4253], ["Ga", 0.3333, 1.0, 0.4253], ["Ga", 0.1667, 0.1667, 0.4253], ["Ga", 0.3333, 0.5, 0.4253], ["Ga", 0.5, 0.8333, 0.4253], ["Ga", 0.5, 0.3333, 0.4253], ["Ga", 0.6667, 0.6667, 0.4253], ["Ga", 0.8333, 1.0, 0.4253], ["Ga", 0.6667, 0.1667, 0.4253], ["Ga", 0.8333, 0.5, 0.4253], ["Ga", 0.0, 0.8333, 0.4253], ["Ga", 1.0, 0.3333, 0.4253], ["N", 0.0, 0.5, 0.4119], ["N", 0.1667, 0.8333, 0.4119], ["N", 0.0, 0.0, 0.4119], ["N", 0.1667, 0.3333, 0.4119], ["N", 0.3333, 0.6667, 0.4119], ["N", 0.3333, 0.1667, 0.4119], ["N", 0.5, 0.5, 0.4119], ["N", 0.6667, 0.8333, 0.4119], ["N", 0.5, 0.0, 0.4119], ["N", 0.6667, 0.3333, 0.4119], ["N", 0.8333, 0.6667, 0.4119], ["N", 0.8333, 0.1667, 0.4119], ["Ga", 0.0, 0.5, 0.3708], ["Ga", 0.1667, 0.8333, 0.3708], ["Ga", 0.0, 0.0, 0.3708], ["Ga", 0.1667, 0.3333, 0.3708], ["Ga", 0.3333, 0.6667, 0.3708], ["Ga", 0.3333, 0.1667, 0.3708], ["Ga", 0.5, 0.5, 0.3708], ["Ga", 0.6667, 0.8333, 0.3708], ["Ga", 0.5, 0.0, 0.3708], ["Ga", 0.6667, 0.3333, 0.3708], ["Ga", 0.8333, 0.6667, 0.3708], ["Ga", 0.8333, 0.1667, 0.3708], ["N", 0.1667, 0.6667, 0.3574], ["N", 0.3333, 1.0, 0.3574], ["N", 0.1667, 0.1667, 0.3574], ["N", 0.3333, 0.5, 0.3574], ["N", 0.5, 0.8333, 0.3574], ["N", 0.5, 0.3333, 0.3574], ["N", 0.6667, 0.6667, 0.3574], ["N", 0.8333, 1.0, 0.3574], ["N", 0.6667, 0.1667, 0.3574], ["N", 0.8333, 0.5, 0.3574], ["N", 0.0, 0.8333, 0.3574], ["N", 1.0, 0.3333, 0.3574], ["H", 0.3333, 1.0, 0.336], ["H", 0.1667, 0.1667, 0.336], ["H", 0.3333, 0.5, 0.336], ["H", 0.5, 0.8333, 0.336], ["H", 0.6667, 0.6667, 0.336], ["H", 0.6667, 0.1667, 0.336], ["H", 0.8333, 0.5, 0.336], ["H", 0.0, 0.8333, 0.336], ["H", 1.0, 0.3333, 0.336], ["Ga", 0.9964, 0.4995, 0.0], ["Ga", 0.1647, 0.8364, 0.9993], ["Ga", 0.997, 0.0005, 0.9996], ["Ga", 0.1626, 0.336, 0.9987], ["Ga", 0.3313, 0.6674, 0.001], ["Ga", 0.3312, 0.1683, 0.999], ["Ga", 0.4961, 0.5005, 0.0005], ["Ga", 0.6654, 0.8377, 0.0006], ["Ga", 0.4945, 0.0011, 0.0011], ["Ga", 0.6645, 0.3366, 0.9998], ["Ga", 0.8315, 0.6673, 0.0002], ["Ga", 0.8325, 0.1678, 0.0017], ["N", 0.165, 0.6696, 0.0129], ["N", 0.329, 0.0013, 0.014], ["N", 0.1624, 0.1686, 0.0123], ["N", 0.33, 0.4997, 0.0136], ["N", 0.4976, 0.8352, 0.0141], ["N", 0.4967, 0.3348, 0.0138], ["N", 0.6646, 0.669, 0.0129], ["N", 0.8327, 0.0007, 0.0144], ["N", 0.6639, 0.1682, 0.0129], ["N", 0.8305, 0.5022, 0.014], ["N", 0.997, 0.8339, 0.0131], ["N", 0.9988, 0.3346, 0.0143], ["Ga", 0.1663, 0.6673, 0.054], ["Ga", 0.3324, 0.0002, 0.0545], ["Ga", 0.1662, 0.1672, 0.0536], ["Ga", 0.3327, 0.4994, 0.0544], ["Ga", 0.4999, 0.8336, 0.0547], ["Ga", 0.4994, 0.3332, 0.0543], ["Ga", 0.6666, 0.667, 0.0542], ["Ga", 0.8337, 0.0, 0.0548], ["Ga", 0.6664, 0.1671, 0.0542], ["Ga", 0.833, 0.5002, 0.0544], ["Ga", 0.9998, 0.8335, 0.0542], ["Ga", 0.0007, 0.3339, 0.0546], ["N", 0.0, 0.5, 0.0679], ["N", 0.1667, 0.8333, 0.0679], ["N", 0.0, 0.0, 0.0679], ["N", 0.1667, 0.3333, 0.0679], ["N", 0.3333, 0.6667, 0.0679], ["N", 0.3333, 0.1667, 0.0679], ["N", 0.5, 0.5, 0.0679], ["N", 0.6667, 0.8333, 0.0679], ["N", 0.5, 0.0, 0.0679], ["N", 0.6667, 0.3333, 0.0679], ["N", 0.8333, 0.6667, 0.0679], ["N", 0.8333, 0.1667, 0.0679], ["Ga", 0.0, 0.5, 0.109], ["Ga", 0.1667, 0.8333, 0.109], ["Ga", 0.0, 0.0, 0.109], ["Ga", 0.1667, 0.3333, 0.109], ["Ga", 0.3333, 0.6667, 0.109], ["Ga", 0.3333, 0.1667, 0.109], ["Ga", 0.5, 0.5, 0.109], ["Ga", 0.6667, 0.8333, 0.109], ["Ga", 0.5, 0.0, 0.109], ["Ga", 0.6667, 0.3333, 0.109], ["Ga", 0.8333, 0.6667, 0.109], ["Ga", 0.8333, 0.1667, 0.109], ["N", 0.1667, 0.6667, 0.1224], ["N", 0.3333, 1.0, 0.1224], ["N", 0.1667, 0.1667, 0.1224], ["N", 0.3333, 0.5, 0.1224], ["N", 0.5, 0.8333, 0.1224], ["N", 0.5, 0.3333, 0.1224], ["N", 0.6667, 0.6667, 0.1224], ["N", 0.8333, 1.0, 0.1224], ["N", 0.6667, 0.1667, 0.1224], ["N", 0.8333, 0.5, 0.1224], ["N", 0.0, 0.8333, 0.1224], ["N", 1.0, 0.3333, 0.1224], ["Ga", 0.1667, 0.6667, 0.1635], ["Ga", 0.3333, 1.0, 0.1635], ["Ga", 0.1667, 0.1667, 0.1635], ["Ga", 0.3333, 0.5, 0.1635], ["Ga", 0.5, 0.8333, 0.1635], ["Ga", 0.5, 0.3333, 0.1635], ["Ga", 0.6667, 0.6667, 0.1635], ["Ga", 0.8333, 1.0, 0.1635], ["Ga", 0.6667, 0.1667, 0.1635], ["Ga", 0.8333, 0.5, 0.1635], ["Ga", 0.0, 0.8333, 0.1635], ["Ga", 1.0, 0.3333, 0.1635], ["N", 0.0, 0.5, 0.1769], ["N", 0.1667, 0.8333, 0.1769], ["N", 0.0, 0.0, 0.1769], ["N", 0.1667, 0.3333, 0.1769], ["N", 0.3333, 0.6667, 0.1769], ["N", 0.3333, 0.1667, 0.1769], ["N", 0.5, 0.5, 0.1769], ["N", 0.6667, 0.8333, 0.1769], ["N", 0.5, 0.0, 0.1769], ["N", 0.6667, 0.3333, 0.1769], ["N", 0.8333, 0.6667, 0.1769], ["N", 0.8333, 0.1667, 0.1769], ["Ga", 0.0, 0.5, 0.218], ["Ga", 0.1667, 0.8333, 0.218], ["Ga", 0.0, 0.0, 0.218], ["Ga", 0.1667, 0.3333, 0.218], ["Ga", 0.3333, 0.6667, 0.218], ["Ga", 0.3333, 0.1667, 0.218], ["Ga", 0.5, 0.5, 0.218], ["Ga", 0.6667, 0.8333, 0.218], ["Ga", 0.5, 0.0, 0.218], ["Ga", 0.6667, 0.3333, 0.218], ["Ga", 0.8333, 0.6667, 0.218], ["Ga", 0.8333, 0.1667, 0.218], ["N", 0.1667, 0.6667, 0.2314], ["N", 0.3333, 1.0, 0.2314], ["N", 0.1667, 0.1667, 0.2314], ["N", 0.3333, 0.5, 0.2314], ["N", 0.5, 0.8333, 0.2314], ["N", 0.5, 0.3333, 0.2314], ["N", 0.6667, 0.6667, 0.2314], ["N", 0.8333, 1.0, 0.2314], ["N", 0.6667, 0.1667, 0.2314], ["N", 0.8333, 0.5, 0.2314], ["N", 0.0, 0.8333, 0.2314], ["N", 1.0, 0.3333, 0.2314], ["H", 0.3333, 1.0, 0.2529], ["H", 0.1667, 0.1667, 0.2529], ["H", 0.3333, 0.5, 0.2529], ["H", 0.5, 0.8333, 0.2529], ["H", 0.6667, 0.6667, 0.2529], ["H", 0.6667, 0.1667, 0.2529], ["H", 0.8333, 0.5, 0.2529], ["H", 0.0, 0.8333, 0.2529], ["H", 1.0, 0.3333, 0.2529], ["Sn", 0.6559, 0.4934, 0.9419], ["Sn", 0.6516, 0.732, 0.8884], ["O", 0.4158, 0.1125, 0.6678], ["O", 0.4603, 0.7353, 0.6776], ["O", 0.8016, 0.8344, 0.7569], ["O", 0.7957, 0.2552, 0.7157], ["O", 0.0792, 0.2176, 0.8051], ["O", 0.9403, 0.4241, 0.7564], ["O", 0.8265, 0.3392, 0.9144], ["O", 0.2928, 0.4535, 0.7889], ["Sn", 0.7665, 0.9499, 0.7833], ["Sn", 0.4941, 0.8462, 0.9402], ["O", 0.7857, 0.084, 0.8191], ["O", 0.3573, 0.6711, 0.9625], ["O", 0.0745, 0.5584, 0.8116], ["O", 0.6955, 0.6493, 0.6747], ["O", 0.8602, 0.1674, 0.9635], ["O", 0.4584, 0.9795, 0.9625], ["O", 0.6543, 0.3428, 0.6239], ["Sn", 0.421, 0.6765, 0.7811], ["O", 0.8154, 0.1115, 0.7603], ["Sn", 0.049, 0.9016, 0.7941], ["O", 0.3245, 0.8353, 0.9162], ["O", 0.5487, 0.1669, 0.7309], ["O", 0.51, 0.7497, 0.7437], ["O", 0.3954, 0.3687, 0.6742], ["Sn", 0.7166, 0.016, 0.6506], ["O", 0.6413, 0.3676, 0.6765], ["O", 0.0181, 0.0519, 0.8659], ["Sn", 0.7435, 0.238, 0.7568], ["Sn", 0.9848, 0.821, 0.9358], ["O", 0.8476, 0.6581, 0.6287], ["O", 0.9561, 0.4605, 0.6271], ["O", 0.4101, 0.9252, 0.844], ["O", 0.9789, 0.4896, 0.9629], ["O", 0.8233, 0.6662, 0.96], ["Sn", 0.493, 0.5778, 0.6691], ["O", 0.3229, 0.1658, 0.9615], ["O", 0.3355, 0.6854, 0.629], ["O", 0.5469, 0.385, 0.8432], ["Sn", 0.0621, 0.6268, 0.7719], ["O", 0.1614, 0.9929, 0.8292], ["O", 0.9075, 0.6828, 0.7893], ["O", 0.0171, 0.7171, 0.7392], ["O", 0.7855, 0.2276, 0.6613], ["Ta", 0.1639, 0.6865, 0.8982], ["O", 0.6754, 0.1426, 0.8614], ["O", 0.2565, 0.6673, 0.759], ["Sn", 0.2311, 0.7647, 0.8316], ["O", 0.1408, 0.5757, 0.7113], ["O", 0.6665, 0.0014, 0.9187], ["O", 0.5061, 0.4897, 0.6293], ["Sn", 0.1954, 0.2468, 0.7694], ["O", 0.4992, 0.5103, 0.9611], ["O", 0.5731, 0.605, 0.7911], ["O", 0.1824, 0.6095, 0.8631], ["O", 0.1647, 0.3691, 0.96], ["Ta", 0.1675, 0.0137, 0.868], ["Sn", 0.0686, 0.7113, 0.7], ["Sn", 0.3251, 0.0254, 0.9372], ["O", 0.6536, 0.3419, 0.9617], ["O", 0.5197, 0.6001, 0.8618], ["Sn", 0.4377, 0.398, 0.8753], ["O", 0.4879, 0.1485, 0.9134], ["O", 0.1636, 0.3558, 0.6272], ["O", 0.5745, 0.8652, 0.7996], ["Sn", 0.1883, 0.0134, 0.6546], ["O", 0.2293, 0.876, 0.632], ["O", 0.0259, 0.8312, 0.6746], ["Sn", 0.479, 0.2979, 0.6468], ["O", 0.114, 0.0422, 0.7649], ["O", 0.8361, 0.973, 0.6741], ["O", 0.2811, 0.8165, 0.692], ["O", 0.6503, 0.4821, 0.7415], ["O", 0.9616, 0.1756, 0.9168], ["O", 0.0137, 0.9624, 0.6288], ["Sn", 0.8083, 0.4835, 0.6505], ["Sn", 0.3346, 0.5095, 0.9365], ["O", 0.0695, 0.3255, 0.6837], ["Sn", 0.9863, 0.3555, 0.9374], ["Sn", 0.0006, 0.3795, 0.7181], ["Sn", 0.5012, 0.292, 0.7536], ["O", 0.5677, 0.9884, 0.6801], ["O", 0.9316, 0.528, 0.683], ["Sn", 0.4516, 0.4325, 0.8143], ["O", 0.342, 0.664, 0.8201], ["O", 0.3297, 0.2714, 0.7355], ["Sn", 0.1756, 0.4646, 0.8296], ["O", 0.9619, 0.972, 0.9603], ["O", 0.6441, 0.5418, 0.9032], ["O", 0.324, 0.1786, 0.8733], ["O", 0.4933, 0.6963, 0.9161], ["O", 0.1479, 0.9701, 0.9117], ["O", 0.1539, 0.8591, 0.9607], ["O", 0.542, 0.9897, 0.6268], ["Sn", 0.6648, 0.1714, 0.9004], ["O", 0.1107, 0.2956, 0.7358], ["O", 0.163, 0.528, 0.9172], ["O", 0.3802, 0.27, 0.7878], ["Sn", 0.7405, 0.6423, 0.7657], ["Sn", 0.6147, 0.1819, 0.6902], ["Ta", 0.9623, 0.1305, 0.8356], ["Sn", 0.3518, 0.6887, 0.7165], ["Sn", 0.3865, 0.8498, 0.654], ["O", 0.6936, 0.8372, 0.6281], ["Sn", 0.6008, 0.9628, 0.8402], ["O", 0.6328, 0.2805, 0.782], ["O", 0.3569, 0.5132, 0.7059], ["O", 0.152, 0.1136, 0.684], ["Ta", 0.8405, 0.0194, 0.9367], ["O", 0.3086, 0.1702, 0.6245], ["O", 0.003, 0.6741, 0.9129], ["Sn", 0.2335, 0.2984, 0.7012], ["O", 0.8269, 0.8507, 0.9149], ["O", 0.0134, 0.3059, 0.85], ["O", 0.8737, 0.1395, 0.6221], ["O", 0.3393, 0.3772, 0.9105], ["Sn", 0.8458, 0.8193, 0.6547], ["O", 0.1777, 0.8171, 0.7944], ["O", 0.7049, 0.8986, 0.8648], ["O", 0.2962, 0.3857, 0.8429], ["Sn", 0.9898, 0.3128, 0.6459], ["O", 0.6696, 0.8803, 0.9629], ["O", 0.1573, 0.8214, 0.8676], ["O", 0.9011, 0.9388, 0.8112]]}, "structure_after_r2scan": {"lattice_angstrom": [[9.567, 5.524, 0.0], [-9.567, 5.524, 0.0], [0.0, 0.0, 47.651]], "sites_fractional": [["Ga", 0.9993, 0.4973, 0.5883], ["Ga", 0.1765, 0.8368, 0.5923], ["Ga", 0.0026, 0.998, 0.5904], ["Ga", 0.1698, 0.3355, 0.5896], ["Ga", 0.3359, 0.6677, 0.5913], ["Ga", 0.3308, 0.1651, 0.5862], ["Ga", 0.5024, 0.5014, 0.5902], ["Ga", 0.6702, 0.8311, 0.5894], ["Ga", 0.5086, 0.9985, 0.5887], ["Ga", 0.6676, 0.3331, 0.5856], ["Ga", 0.8387, 0.6665, 0.5889], ["Ga", 0.84, 0.1633, 0.5853], ["N", 0.1674, 0.6673, 0.5772], ["N", 0.3402, 0.0, 0.576], ["N", 0.1634, 0.1656, 0.5752], ["N", 0.3374, 0.5027, 0.5763], ["N", 0.5038, 0.8306, 0.5753], ["N", 0.4989, 0.3336, 0.5748], ["N", 0.6707, 0.6649, 0.5761], ["N", 0.8367, 0.9934, 0.5743], ["N", 0.6716, 0.1666, 0.5749], ["N", 0.8356, 0.5006, 0.5746], ["N", 0.0083, 0.8331, 0.5765], ["N", 0.0036, 0.3352, 0.5743], ["Ga", 0.1673, 0.6676, 0.5355], ["Ga", 0.3339, 0.999, 0.5347], ["Ga", 0.1648, 0.1665, 0.5344], ["Ga", 0.334, 0.5009, 0.5352], ["Ga", 0.5004, 0.8322, 0.5347], ["Ga", 0.4993, 0.3342, 0.534], ["Ga", 0.667, 0.6665, 0.5349], ["Ga", 0.8338, 0.9978, 0.534], ["Ga", 0.6667, 0.1659, 0.5339], ["Ga", 0.8344, 0.5011, 0.5339], ["Ga", 0.0018, 0.8336, 0.5353], ["Ga", 0.0013, 0.3343, 0.5339], ["N", 0.0, 0.5, 0.5209], ["N", 0.1667, 0.8333, 0.5209], ["N", 0.0, 0.0, 0.5209], ["N", 0.1667, 0.3333, 0.5209], ["N", 0.3333, 0.6667, 0.5209], ["N", 0.3333, 0.1667, 0.5209], ["N", 0.5, 0.5, 0.5209], ["N", 0.6667, 0.8333, 0.5209], ["N", 0.5, 0.0, 0.5209], ["N", 0.6667, 0.3333, 0.5209], ["N", 0.8333, 0.6667, 0.5209], ["N", 0.8333, 0.1667, 0.5209], ["Ga", 0.0, 0.5, 0.4798], ["Ga", 0.1667, 0.8333, 0.4798], ["Ga", 0.0, 0.0, 0.4798], ["Ga", 0.1667, 0.3333, 0.4798], ["Ga", 0.3333, 0.6667, 0.4798], ["Ga", 0.3333, 0.1667, 0.4798], ["Ga", 0.5, 0.5, 0.4798], ["Ga", 0.6667, 0.8333, 0.4798], ["Ga", 0.5, 0.0, 0.4798], ["Ga", 0.6667, 0.3333, 0.4798], ["Ga", 0.8333, 0.6667, 0.4798], ["Ga", 0.8333, 0.1667, 0.4798], ["N", 0.1667, 0.6667, 0.4664], ["N", 0.3333, 1.0, 0.4664], ["N", 0.1667, 0.1667, 0.4664], ["N", 0.3333, 0.5, 0.4664], ["N", 0.5, 0.8333, 0.4664], ["N", 0.5, 0.3333, 0.4664], ["N", 0.6667, 0.6667, 0.4664], ["N", 0.8333, 1.0, 0.4664], ["N", 0.6667, 0.1667, 0.4664], ["N", 0.8333, 0.5, 0.4664], ["N", 0.0, 0.8333, 0.4664], ["N", 1.0, 0.3333, 0.4664], ["Ga", 0.1667, 0.6667, 0.4253], ["Ga", 0.3333, 1.0, 0.4253], ["Ga", 0.1667, 0.1667, 0.4253], ["Ga", 0.3333, 0.5, 0.4253], ["Ga", 0.5, 0.8333, 0.4253], ["Ga", 0.5, 0.3333, 0.4253], ["Ga", 0.6667, 0.6667, 0.4253], ["Ga", 0.8333, 1.0, 0.4253], ["Ga", 0.6667, 0.1667, 0.4253], ["Ga", 0.8333, 0.5, 0.4253], ["Ga", 0.0, 0.8333, 0.4253], ["Ga", 1.0, 0.3333, 0.4253], ["N", 0.0, 0.5, 0.4119], ["N", 0.1667, 0.8333, 0.4119], ["N", 0.0, 0.0, 0.4119], ["N", 0.1667, 0.3333, 0.4119], ["N", 0.3333, 0.6667, 0.4119], ["N", 0.3333, 0.1667, 0.4119], ["N", 0.5, 0.5, 0.4119], ["N", 0.6667, 0.8333, 0.4119], ["N", 0.5, 0.0, 0.4119], ["N", 0.6667, 0.3333, 0.4119], ["N", 0.8333, 0.6667, 0.4119], ["N", 0.8333, 0.1667, 0.4119], ["Ga", 0.0, 0.5, 0.3708], ["Ga", 0.1667, 0.8333, 0.3708], ["Ga", 0.0, 0.0, 0.3708], ["Ga", 0.1667, 0.3333, 0.3708], ["Ga", 0.3333, 0.6667, 0.3708], ["Ga", 0.3333, 0.1667, 0.3708], ["Ga", 0.5, 0.5, 0.3708], ["Ga", 0.6667, 0.8333, 0.3708], ["Ga", 0.5, 0.0, 0.3708], ["Ga", 0.6667, 0.3333, 0.3708], ["Ga", 0.8333, 0.6667, 0.3708], ["Ga", 0.8333, 0.1667, 0.3708], ["N", 0.1667, 0.6667, 0.3574], ["N", 0.3333, 1.0, 0.3574], ["N", 0.1667, 0.1667, 0.3574], ["N", 0.3333, 0.5, 0.3574], ["N", 0.5, 0.8333, 0.3574], ["N", 0.5, 0.3333, 0.3574], ["N", 0.6667, 0.6667, 0.3574], ["N", 0.8333, 1.0, 0.3574], ["N", 0.6667, 0.1667, 0.3574], ["N", 0.8333, 0.5, 0.3574], ["N", 0.0, 0.8333, 0.3574], ["N", 1.0, 0.3333, 0.3574], ["H", 0.3333, 1.0, 0.336], ["H", 0.1667, 0.1667, 0.336], ["H", 0.3333, 0.5, 0.336], ["H", 0.5, 0.8333, 0.336], ["H", 0.6667, 0.6667, 0.336], ["H", 0.6667, 0.1667, 0.336], ["H", 0.8333, 0.5, 0.336], ["H", 0.0, 0.8333, 0.336], ["H", 1.0, 0.3333, 0.336], ["Ga", 0.996, 0.4987, 0.9999], ["Ga", 0.1647, 0.8358, 0.9994], ["Ga", 0.9967, 0.9994, 0.9995], ["Ga", 0.1625, 0.3353, 0.9988], ["Ga", 0.3312, 0.6665, 0.001], ["Ga", 0.331, 0.1678, 0.999], ["Ga", 0.496, 0.4997, 0.0005], ["Ga", 0.6653, 0.8373, 0.0007], ["Ga", 0.4941, 0.0002, 0.0009], ["Ga", 0.6642, 0.335, 0.0001], ["Ga", 0.8316, 0.6666, 0.0003], ["Ga", 0.8327, 0.1669, 0.0015], ["N", 0.1649, 0.6689, 0.0127], ["N", 0.3291, 0.0009, 0.0139], ["N", 0.1623, 0.1678, 0.0121], ["N", 0.3301, 0.499, 0.0135], ["N", 0.4976, 0.8347, 0.0139], ["N", 0.4966, 0.3341, 0.0137], ["N", 0.6647, 0.6685, 0.0128], ["N", 0.8329, 0.0001, 0.0142], ["N", 0.6639, 0.1668, 0.0128], ["N", 0.8305, 0.5015, 0.0139], ["N", 0.9971, 0.8334, 0.013], ["N", 0.9987, 0.334, 0.0141], ["Ga", 0.1663, 0.6672, 0.0541], ["Ga", 0.3325, 0.0002, 0.0545], ["Ga", 0.1661, 0.1671, 0.0537], ["Ga", 0.3326, 0.4993, 0.0545], ["Ga", 0.4998, 0.8336, 0.0547], ["Ga", 0.4993, 0.3331, 0.0543], ["Ga", 0.6666, 0.6669, 0.0542], ["Ga", 0.8338, 0.0, 0.0548], ["Ga", 0.6663, 0.1669, 0.0543], ["Ga", 0.8331, 0.5002, 0.0545], ["Ga", 0.9997, 0.8334, 0.0543], ["Ga", 0.0006, 0.3338, 0.0546], ["N", 0.0, 0.5, 0.0679], ["N", 0.1667, 0.8333, 0.0679], ["N", 0.0, 0.0, 0.0679], ["N", 0.1667, 0.3333, 0.0679], ["N", 0.3333, 0.6667, 0.0679], ["N", 0.3333, 0.1667, 0.0679], ["N", 0.5, 0.5, 0.0679], ["N", 0.6667, 0.8333, 0.0679], ["N", 0.5, 0.0, 0.0679], ["N", 0.6667, 0.3333, 0.0679], ["N", 0.8333, 0.6667, 0.0679], ["N", 0.8333, 0.1667, 0.0679], ["Ga", 0.0, 0.5, 0.109], ["Ga", 0.1667, 0.8333, 0.109], ["Ga", 0.0, 0.0, 0.109], ["Ga", 0.1667, 0.3333, 0.109], ["Ga", 0.3333, 0.6667, 0.109], ["Ga", 0.3333, 0.1667, 0.109], ["Ga", 0.5, 0.5, 0.109], ["Ga", 0.6667, 0.8333, 0.109], ["Ga", 0.5, 0.0, 0.109], ["Ga", 0.6667, 0.3333, 0.109], ["Ga", 0.8333, 0.6667, 0.109], ["Ga", 0.8333, 0.1667, 0.109], ["N", 0.1667, 0.6667, 0.1224], ["N", 0.3333, 1.0, 0.1224], ["N", 0.1667, 0.1667, 0.1224], ["N", 0.3333, 0.5, 0.1224], ["N", 0.5, 0.8333, 0.1224], ["N", 0.5, 0.3333, 0.1224], ["N", 0.6667, 0.6667, 0.1224], ["N", 0.8333, 1.0, 0.1224], ["N", 0.6667, 0.1667, 0.1224], ["N", 0.8333, 0.5, 0.1224], ["N", 0.0, 0.8333, 0.1224], ["N", 1.0, 0.3333, 0.1224], ["Ga", 0.1667, 0.6667, 0.1635], ["Ga", 0.3333, 1.0, 0.1635], ["Ga", 0.1667, 0.1667, 0.1635], ["Ga", 0.3333, 0.5, 0.1635], ["Ga", 0.5, 0.8333, 0.1635], ["Ga", 0.5, 0.3333, 0.1635], ["Ga", 0.6667, 0.6667, 0.1635], ["Ga", 0.8333, 1.0, 0.1635], ["Ga", 0.6667, 0.1667, 0.1635], ["Ga", 0.8333, 0.5, 0.1635], ["Ga", 0.0, 0.8333, 0.1635], ["Ga", 1.0, 0.3333, 0.1635], ["N", 0.0, 0.5, 0.1769], ["N", 0.1667, 0.8333, 0.1769], ["N", 0.0, 0.0, 0.1769], ["N", 0.1667, 0.3333, 0.1769], ["N", 0.3333, 0.6667, 0.1769], ["N", 0.3333, 0.1667, 0.1769], ["N", 0.5, 0.5, 0.1769], ["N", 0.6667, 0.8333, 0.1769], ["N", 0.5, 0.0, 0.1769], ["N", 0.6667, 0.3333, 0.1769], ["N", 0.8333, 0.6667, 0.1769], ["N", 0.8333, 0.1667, 0.1769], ["Ga", 0.0, 0.5, 0.218], ["Ga", 0.1667, 0.8333, 0.218], ["Ga", 0.0, 0.0, 0.218], ["Ga", 0.1667, 0.3333, 0.218], ["Ga", 0.3333, 0.6667, 0.218], ["Ga", 0.3333, 0.1667, 0.218], ["Ga", 0.5, 0.5, 0.218], ["Ga", 0.6667, 0.8333, 0.218], ["Ga", 0.5, 0.0, 0.218], ["Ga", 0.6667, 0.3333, 0.218], ["Ga", 0.8333, 0.6667, 0.218], ["Ga", 0.8333, 0.1667, 0.218], ["N", 0.1667, 0.6667, 0.2314], ["N", 0.3333, 1.0, 0.2314], ["N", 0.1667, 0.1667, 0.2314], ["N", 0.3333, 0.5, 0.2314], ["N", 0.5, 0.8333, 0.2314], ["N", 0.5, 0.3333, 0.2314], ["N", 0.6667, 0.6667, 0.2314], ["N", 0.8333, 1.0, 0.2314], ["N", 0.6667, 0.1667, 0.2314], ["N", 0.8333, 0.5, 0.2314], ["N", 0.0, 0.8333, 0.2314], ["N", 1.0, 0.3333, 0.2314], ["H", 0.3333, 1.0, 0.2529], ["H", 0.1667, 0.1667, 0.2529], ["H", 0.3333, 0.5, 0.2529], ["H", 0.5, 0.8333, 0.2529], ["H", 0.6667, 0.6667, 0.2529], ["H", 0.6667, 0.1667, 0.2529], ["H", 0.8333, 0.5, 0.2529], ["H", 0.0, 0.8333, 0.2529], ["H", 1.0, 0.3333, 0.2529], ["Sn", 0.6573, 0.49, 0.9422], ["Sn", 0.6506, 0.7253, 0.8887], ["O", 0.4191, 0.1141, 0.6681], ["O", 0.4662, 0.7384, 0.6773], ["O", 0.8073, 0.8383, 0.756], ["O", 0.8032, 0.2685, 0.7163], ["O", 0.0828, 0.2159, 0.8036], ["O", 0.9536, 0.4278, 0.7577], ["O", 0.8275, 0.3377, 0.9139], ["O", 0.2993, 0.4557, 0.7886], ["Sn", 0.7726, 0.9531, 0.7827], ["Sn", 0.4936, 0.8426, 0.9402], ["O", 0.7912, 0.0853, 0.8194], ["O", 0.3589, 0.6685, 0.9624], ["O", 0.0845, 0.5639, 0.8119], ["O", 0.7003, 0.6503, 0.6741], ["O", 0.8609, 0.1657, 0.9633], ["O", 0.457, 0.9759, 0.9622], ["O", 0.6568, 0.3462, 0.624], ["Sn", 0.428, 0.676, 0.7808], ["O", 0.81, 0.1125, 0.7601], ["Sn", 0.0568, 0.9055, 0.7938], ["O", 0.3252, 0.8317, 0.9158], ["O", 0.5542, 0.1729, 0.7313], ["O", 0.5157, 0.7466, 0.7433], ["O", 0.4028, 0.3722, 0.6746], ["Sn", 0.7183, 0.016, 0.651], ["O", 0.6459, 0.3696, 0.6767], ["O", 0.0194, 0.0504, 0.8652], ["Sn", 0.7525, 0.2503, 0.7573], ["Sn", 0.9855, 0.8185, 0.9358], ["O", 0.8514, 0.6618, 0.6284], ["O", 0.956, 0.4605, 0.627], ["O", 0.4157, 0.9276, 0.8425], ["O", 0.9795, 0.4881, 0.9627], ["O", 0.8245, 0.6636, 0.9599], ["Sn", 0.4983, 0.5806, 0.6685], ["O", 0.3244, 0.165, 0.9613], ["O", 0.3371, 0.6873, 0.629], ["O", 0.5488, 0.3765, 0.8435], ["Sn", 0.0715, 0.6323, 0.7719], ["O", 0.1676, 0.9961, 0.8288], ["O", 0.9149, 0.6872, 0.789], ["O", 0.0199, 0.7173, 0.7391], ["O", 0.7882, 0.2276, 0.6622], ["Ta", 0.1649, 0.6841, 0.8979], ["O", 0.6769, 0.1397, 0.8614], ["O", 0.2656, 0.6732, 0.7592], ["Sn", 0.2369, 0.7656, 0.8313], ["O", 0.1452, 0.5795, 0.7121], ["O", 0.6649, 0.9988, 0.9185], ["O", 0.5079, 0.4921, 0.6292], ["Sn", 0.2041, 0.2492, 0.7688], ["O", 0.4987, 0.5062, 0.9609], ["O", 0.5819, 0.6033, 0.7909], ["O", 0.1939, 0.611, 0.8633], ["O", 0.165, 0.3667, 0.9598], ["Ta", 0.1677, 0.011, 0.8678], ["Sn", 0.0732, 0.7145, 0.6998], ["Sn", 0.3255, 0.0238, 0.9372], ["O", 0.6545, 0.3382, 0.9619], ["O", 0.522, 0.5935, 0.8616], ["Sn", 0.4385, 0.3921, 0.8752], ["O", 0.4884, 0.1482, 0.9132], ["O", 0.1639, 0.3569, 0.6272], ["O", 0.5815, 0.8646, 0.7993], ["Sn", 0.1922, 0.016, 0.6543], ["O", 0.2325, 0.8782, 0.6318], ["O", 0.0307, 0.8356, 0.6748], ["Sn", 0.4828, 0.2995, 0.6471], ["O", 0.123, 0.0446, 0.7644], ["O", 0.838, 0.9732, 0.6745], ["O", 0.2848, 0.818, 0.6918], ["O", 0.6542, 0.4949, 0.7391], ["O", 0.9602, 0.1729, 0.9167], ["O", 0.0173, 0.9656, 0.6287], ["Sn", 0.8113, 0.4883, 0.6505], ["Sn", 0.3345, 0.5062, 0.9365], ["O", 0.074, 0.3304, 0.6836], ["Sn", 0.9864, 0.3534, 0.9374], ["Sn", 0.0087, 0.3825, 0.7187], ["Sn", 0.511, 0.3047, 0.7521], ["O", 0.5709, 0.9904, 0.6808], ["O", 0.9383, 0.5344, 0.6822], ["Sn", 0.4608, 0.4317, 0.8144], ["O", 0.3523, 0.6675, 0.8201], ["O", 0.3355, 0.2749, 0.7346], ["Sn", 0.187, 0.4706, 0.8299], ["O", 0.9608, 0.9682, 0.9601], ["O", 0.6446, 0.5365, 0.9035], ["O", 0.3244, 0.1741, 0.8737], ["O", 0.4929, 0.693, 0.9159], ["O", 0.1487, 0.9674, 0.9115], ["O", 0.1538, 0.8578, 0.9607], ["O", 0.5445, 0.9904, 0.6269], ["Sn", 0.6651, 0.1697, 0.9003], ["O", 0.1148, 0.2949, 0.7358], ["O", 0.1624, 0.5245, 0.9169], ["O", 0.3894, 0.2737, 0.7868], ["Sn", 0.7501, 0.6471, 0.7649], ["Sn", 0.6203, 0.1848, 0.6906], ["Ta", 0.9696, 0.1329, 0.8345], ["Sn", 0.3577, 0.6911, 0.7163], ["Sn", 0.3889, 0.8519, 0.6538], ["O", 0.6961, 0.8381, 0.6282], ["Sn", 0.6049, 0.9607, 0.8401], ["O", 0.6494, 0.3089, 0.7809], ["O", 0.3587, 0.5154, 0.7055], ["O", 0.1556, 0.118, 0.6832], ["Ta", 0.8394, 0.0162, 0.9364], ["O", 0.3126, 0.1731, 0.6246], ["O", 0.0037, 0.6732, 0.9124], ["Sn", 0.2372, 0.3015, 0.7006], ["O", 0.8269, 0.8467, 0.9146], ["O", 0.023, 0.3093, 0.8488], ["O", 0.8735, 0.1409, 0.6224], ["O", 0.3362, 0.3756, 0.9096], ["Sn", 0.8504, 0.8224, 0.6546], ["O", 0.1859, 0.822, 0.7942], ["O", 0.6991, 0.8889, 0.8649], ["O", 0.3017, 0.383, 0.8422], ["Sn", 0.9907, 0.3145, 0.6459], ["O", 0.6692, 0.8781, 0.9627], ["O", 0.1583, 0.8183, 0.8669], ["O", 0.9067, 0.9404, 0.8103]]}, "definitions": "The barrier for holes is the channel's valence edge less the insulator's, and that for electrons is the insulator's conduction edge less the channel's. By our own rule, the glass's valence edge passes over one filled level for every 20 anions, which in oxides usually puts it 0.2 to 0.7 eV under the highest, and with nitrogen can put it further. Its conduction edge passes over up to as many empty levels that are spread over fewer than ten atoms.", "run_times": ["r²SCAN and HSE06 on the channel's crystal (4 atoms): 11 s on 16 vCPUs (Intel Xeon).", "melt, quench and vibrations of the glass with PET-MAD, 6 runs (110 atoms): 2,074 to 2,955 s each on 4 vCPUs (AMD EPYC).", "r²SCAN relaxation of the glass in the DFT code, 6 runs (110 atoms): 148 to 590 s each on 16 vCPUs (AMD EPYC, Intel Xeon).", "levels of the glass in the DFT code, once with HSE06 and twice with dielectric-dependent PBE0, 6 runs (110 atoms): 333 to 994 s each on 16 vCPUs (AMD EPYC, Intel Xeon).", "melt and quench of the insulator on the channel with PET-MAD, 10 runs (293 atoms): 1,100 to 2,008 s each on 16 vCPUs (AMD EPYC).", "r²SCAN relaxation of the stack in the DFT code, 10 runs (383 atoms): 364 to 885 s each on 16 vCPUs (AMD EPYC, Intel Xeon)."]}